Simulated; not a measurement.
{"formula": "K3NpO2F5", "space_group": "I4_1/a", "property": "refractive index and optical absorption", "method": {"name": "r²SCAN by independent particles, moved to HSE06's gap, without excitons, local fields, phonons or spin–orbit coupling", "program": "dft", "known_error": "We have no test on magnets, and in our tests on 54 other crystals with direct gaps over 1.2 eV, it missed the refractive index measured below the gap by 3% on average."}, "notes": ["Spin–orbit coupling, which is left out, splits a partly filled f shell, and may change the gap and this spectrum markedly.", "The onsets share the error of HSE06's gap. We have no test on such magnets, and in our tests on four magnetic dioxides of actinides HSE06 missed the measured gap by 0.3 eV on average.", "Coordinates of k are in the reciprocal axes of the conventional cell.", "The remaining notes are on the crystal's structure and ground state.", "A partly filled 5f shell has several states in r²SCAN, and a calculation can end in one that is up to 0.1 eV per atom above the lowest, with another gap and another ranking of the magnetic orders.", "The ground state's moments on neptunium are the spins alone, without the orbital moments that spin–orbit coupling brings. The real moments on neptunium, and their order, may be quite different, or they may vanish.", "r²SCAN puts the filled 5f levels of neptunium too high and the empty ones too low, so the real gap may be much wider than r²SCAN's, as it was by 1.5 to 2 eV in our tests of three dioxides.", "With spin–orbit coupling a gap in r²SCAN is usually too narrow, so it needn't be nearer the real one than the gap without.", "r²SCAN can choose the wrong magnetic order, or give one to a crystal that really has none."], "caution": "Some of these results are doubtful; see the notes after them.", "structure": {"origin_choice": 2, "cell": {"a": 9.099, "c": 18.008}, "sites": [["K", "4a", 0, 0.25, 0.125], ["K", "4b", 0, 0.25, 0.625], ["K", "16f", 0.207, 0.0141, 0.4853], ["Np", "8e", 0, 0.25, 0.3514], ["O", "16f", 0.0441, 0.4424, 0.8991], ["F", "8e", 0, 0.25, 0.4796], ["F", "16f", 0.0194, 0.3961, 0.2524], ["F", "16f", 0.0541, 0.4798, 0.3936]], "relaxed_in": "r²SCAN", "starting_structure": "a measured one from the Crystallography Open Database"}, "values": {"refractive_index_at_long_wavelengths": 1.54, "electronic_permittivity": 2.37, "refractive_index_at_589_nm": 1.55, "refractive_index_at_589_nm_by_polarisation": {"across c": 1.57, "along c": 1.51}, "birefringence_at_long_wavelengths": 0.063, "birefringence_at_589_nm": 0.064, "abbe_number": 58, "onset_of_direct_absorption_at_1_per_μm_eV": 5.89, "onset_above_band_gap_eV": 1.89, "onset_of_direct_absorption_at_10_per_μm_eV": 5.93, "direct_absorption_at_589_nm_per_μm": 0, "efficiency_of_an_ideal_solar_cell_0.5_μm_thick_by_direct_absorption_percent": 0.0}, "ground_state": {"method": "r²SCAN", "program": "dft", "energy_above_hull_meV_per_atom": 0, "magnetic_order": "ferromagnetic", "kind_of_order_is_decided_in_this_method": false}, "notes_on_the_results": {"notes": ["Every transition is moved up by 2.57 eV, which makes the least direct gap 3.99 eV, as in HSE06. That is also its band gap.", "The transition across r²SCAN's least direct gap, at the zone-boundary point k = (0, 0, 1), is forbidden or nearly so: its Kane energy 2|p|²/m is under 0.01 eV. The first transition at that point whose mean Kane energy is 1 eV or more lies 2.66 eV higher.", "Direct absorption that is under 1 per μm, but can still matter in a thick piece, begins at the least direct gap of 3.99 eV.", "Some polarisation reaches 1 per μm at 5.74 eV, and at 5.89 eV all of them do, a spread of 0.15 eV. By axis, it is first reached at 5.89 eV across c and 5.74 eV along c. In between, the strongest absorption falls back to 0.68 per μm, at 5.85 eV.", "Up to 11 eV, the mean ε₂, smoothed by 0.1 eV, has 6 peaks, of which the lowest in energy and the most prominent are 0.77 at 6.1 eV, 1.2 at 6.6 eV, 2.3 at 8.0 eV and 1.5 at 10.0 eV.", "The shift exceeds the gap that it corrects, so the strength of the absorption near the edge is uncertain. Where that absorption is strong, the index is uncertain too, even at long wavelengths. In a magnet one shift for all transitions is crude, and those within an ion's own shell, which colour many such crystals, are missing. With Np, spin–orbit coupling could lower the edge by anything from almost nothing to about 1.2 eV, and no value from this spectrum is corrected for that. If p, d or f levels of Np form a band edge, spin–orbit coupling mixes them, which can brighten a weak or forbidden transition, though not one that parity forbids, and can shrink the spread between polarisations. r²SCAN misplaces the f levels of Np, so the transitions from or to them are unreliable.", "The remaining notes are on the crystal's structure and ground state.", "The magnetic order is undecided, since the lowest states are too close to rank with confidence.", "The ground state's band edges weren't searched for again with spin–orbit coupling, so its gap with that may be too wide."]}, "run_times": {"this_property": ["HSE06 single point with band energies, 2 runs (44 atoms, 16 k-points, bands at 2 k-points, spin-polarised): 7.2 to 9.1 min each on 32 vCPUs (AMD EPYC).", "PBEsol+U single point, 2 runs (44 atoms, 9 k-points, spin-polarised): 37 to 57 s each on 4 vCPUs (AMD EPYC).", "PBEsol+U search for the lowest filling of the orbitals (44 atoms, 9 k-points, spin-polarised, light settings): 95 s on 16 vCPUs (AMD EPYC).", "r²SCAN single point with independent-particle optics, 2 runs (44 atoms, 4×4×4 k-mesh, spin-polarised): 2.0 min (1 k-point for the optics, 107 empty bands) and 29 min (198 empty bands, k·p interpolation between the k-points) on 16 vCPUs (AMD EPYC).", "Together these used 17 vCPU-hours."]}}